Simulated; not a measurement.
{"formula": "Sr5Ca4", "space_group": "I4/mmm", "property": "orbital make-up of the electronic states", "method": {"name": "r²SCAN, with Löwdin's projections of the states", "program": "our DFT code", "known_error": "In our tests on 61 crystals, our DFT code and VASP agreed within 0.05 eV on a centre and 1 point on a share nine times in ten, but another choice of orbitals often changes a share by 10 to 60% of itself, and typically moves a centre by 0.1 eV, or by 0.3 for an early metal's d and 0.7 for a metal's p."}, "notes": ["Our DFT code projects the states on free atoms' orbitals, made orthogonal by Löwdin's method, and our own script averages over energy, so counts and shares are approximate.", "Densities of states are of both spins, and are converged to about 5%, except beside narrow peaks and in dips. Those at the Fermi level are averaged over about 0.1 eV, so beside a steep edge they take in its tail.", "The rest of the states lies in shells that aren't named, such as most elements' outer s, or in no orbital, as between the atoms. Most metals' empty p shells aren't projected on, so their neighbours' counts and shares take in part of that weight.", "The empty d shells of Sr and Ca are projected on for the shares, and not for the counts.", "The d shells of Sr and Ca are wide enough to take in part of the neighbours' states, so their weight at the Fermi level can be too high."], "caution": "The crystal's structure or ground state is in some doubt; see the notes after the results.", "structure": {"cell": {"a": 12.41, "c": 5.884}, "sites": [["Sr", "2a", 0, 0, 0], ["Sr", "8h", 0.3309, 0.3309, 0], ["Ca", "8i", 0.3421, 0, 0]], "relaxed_in": "r²SCAN", "starting_structure": "a calculated one from the Alexandria database"}, "values": {"states_at_the_fermi_level_per_eV_per_atom": 1.01, "mean_states_per_eV_per_atom_in_ranges_from_the_fermi_level": {"−1.5 to 0 eV": 0.82, "−0.3 to 0 eV": 1.02, "0 to 0.3 eV": 1.16, "0 to 1.5 eV": 1.75}, "shares_at_the_fermi_level_percent": {"Sr 4d": 48, "Ca 3d": 24, "the rest": 28}, "states_at_the_fermi_level_per_eV_per_atom_of_its_element": {"Sr 4d": 0.87, "Ca 3d": 0.54}}, "ground_state": {"method": "r²SCAN", "program": "our DFT code", "energy_above_hull_meV_per_atom": 27, "magnetic_order": "ferromagnetic", "kind_of_order_is_decided_in_this_method": false}, "notes_on_the_results": {"notes": ["This analysis names no shell of its elements.", "Within 1.5 eV of the Fermi level the density of states, per eV and atom and averaged over about 0.1 eV, is highest (2.37) at +1.05 eV. Within 1.5 eV of the Fermi level it is lowest (0.59) at the lower end of that range.", "The remaining notes are on the crystal's structure and ground state.", "The magnetic order is undecided, since the lowest states are too close to rank with confidence. DFT often gives a metal weak moments that the real one lacks, so this one's may not be real."]}, "run_times": {"this_property": ["Our DFT code, r²SCAN single point with density of states, 2 runs (9 atoms, 13×13×13 k-mesh for the density of states, spin-polarised): 1.8 min (7×7×7 k-mesh) and 2.8 min (10×10×10 k-mesh) on 16 vCPUs (AMD EPYC)."]}}